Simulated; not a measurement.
{"formula": "Bi2O3", "space_group": "Fdd2", "property": "effective masses", "method": {"name": "r²SCAN without spin–orbit coupling or phonons, as the bare bands' conductivity masses, averaged over each edge's carriers at 300 K", "program": "The DFT code and BoltzTraP2 26.3.1", "known_error": "Without spin–orbit coupling, masses in compounds of Tl, Pb, Bi, Po or At can be far off, and in our tests on two lead chalcogenides were about four times the measured ones or more."}, "notes": ["A carrier's mass is the harmonic mean over directions.", "The distance to the next band is the least at one k-point, among the states within 0.1 eV of the edge.", "Spin–orbit coupling on its heavy atoms can change the masses markedly.", "Coordinates of k are in the reciprocal axes of the conventional cell.", "The remaining notes are on the crystal's structure and ground state.", "With spin–orbit coupling a gap in r²SCAN is usually too narrow, so it needn't be nearer the real one than the gap without."], "values": {"electron_mass_mₑ": 1.1, "electron_masses_by_direction_mₑ": {"along a": 0.9, "along b": 0.95, "along c": 1.6}, "electron_density_of_states_mass_mₑ": 2.6, "effective_density_of_conduction_states_at_300_K_per_cm3": 1.1e+20, "conduction_bottom_at": "near k = (0.27, 1, 0.35)", "distance_to_the_next_conduction_band_eV": 0.09, "hole_mass_mₑ": 1.1, "hole_masses_by_direction_mₑ": {"along a": 0.66, "along b": 0.92, "along c": 3.9}, "hole_density_of_states_mass_mₑ": 1.3, "effective_density_of_valence_states_at_300_K_per_cm3": 3.6e+19, "valence_top_at": "Γ", "distance_to_the_next_valence_band_eV": 0.25}, "structure": {"cell": {"a": 8.197, "b": 9.986, "c": 8.653}, "sites": [["Bi", "16b", 0.0257, 0.2089, 0], ["O", "8a", 0, 0, 0.1175], ["O", "16b", 0.0354, 0.135, 0.7618]], "relaxed_in": "r²SCAN", "starting_structure": "a calculated one from the Alexandria database"}, "ground_state": {"method": "r²SCAN", "program": "dft", "energy_above_hull_meV_per_atom": 151, "magnetic_order": "none"}, "notes_on_the_results": {"notes": ["The remaining notes are on the crystal's structure and ground state.", "The crystal lies 151 meV per atom above another structure of this formula, a measured one (COD 1526458) in space group P2_1/c.", "Without spin–orbit coupling, a wide gap in r²SCAN of an oxide of Bi is typically within about 10% of the measured edge of absorption."]}, "run_times": {"this_property": ["r²SCAN single point with band energies, 3 runs (10 atoms, 4×4×4 k-mesh): from 8 s (bands at 18 k-points) to 17 s (bands at 64 k-points) on 4 vCPUs (Intel Xeon), summing to 33 s.", "r²SCAN single point with band energies, 4 runs (10 atoms, 4×4×4 k-mesh): from 16 s (bands at 284 k-points) to 22 s (bands at 320 k-points) on 16 vCPUs (Intel Xeon), summing to 80 s.", "BoltzTraP2, band interpolation and Boltzmann transport (10 atoms, 4 bands, 581 irreducible k-points): 23 s on 4 vCPUs (Intel Xeon).", "Together these used 25 vCPU-minutes."]}}